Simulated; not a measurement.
{"formula": "Ag3TaS4", "space_group": "P-43m", "property": "Seebeck coefficient against doping and temperature", "of": {"carriers": "holes"}, "method": {"name": "Boltzmann equation at a constant relaxation time, on r²SCAN's bands with spin–orbit coupling and without rVV10", "program": "The DFT code and BoltzTraP2 26.3.1", "known_error": "In our only tests with gaps over 1 eV in r²SCAN, on three oxides and TiCoSb, whose gaps reach 2.2 eV, it fell short of all 14 measured coefficients, typically by a third."}, "notes": ["BoltzTraP2 interpolated the bands from 58 k-points that symmetry leaves distinct, and misses further points near the edges by about 1 meV.", "Each mass is that of one parabolic band with as many holes and the same conductivity or Seebeck coefficient.", "While one sign of carrier conducts, the coefficient depends on how the relaxation time changes with energy, and not on its length. The second set of values has scattering in proportion to the density of states, which in doped crystals missed measurements by more, nearly always falling short, and sometimes had the wrong sign.", "The highest power factor is sought among the dopings of 10¹⁷ to 10²¹ per cm³ that give the coefficient the carriers' own sign, and leave the Fermi level within 0.5 eV of the gap.", "Doping only moves the Fermi level in the static crystal's bands, which is crude at 10²¹ per cm³. Phonon drag and polarons are left out, and whether the crystal can be so doped or so heated isn't calculated.", "The remaining notes are on the crystal's structure and ground state.", "r²SCAN+rVV10 puts Cu's and Ag's filled d levels too high, so such a compound's gap is typically 0.6 to 1.1 eV too narrow, and can close."], "structure": {"cell": {"a": 6.015}, "sites": [["Ag", "3c", 0, 0.5, 0.5], ["Ta", "1b", 0.5, 0.5, 0.5], ["S", "4e", 0.2762, 0.2762, 0.2762]], "relaxed_in": "r²SCAN+rVV10", "starting_structure": "a calculated one, made by putting other elements into a structure from the Materials Project or the Crystallography Open Database and relaxing it with the learned potential PET-OMat"}, "values": {"net_doping_per_cm3": [1e+18, 1e+19, 1e+20, 1e+21], "seebeck_coefficient_microvolt_per_K": {"300 K": [542, 350, 193, 76], "600 K": [683, 486, 295, 126], "900 K": [740, 541, 345, 158]}, "seebeck_coefficient_with_scattering_by_density_of_states_microvolt_per_K": {"300 K": [423, 232, 87, 46], "600 K": [566, 370, 192, 82], "900 K": [649, 451, 262, 110]}, "conductivity_over_relaxation_time_1e18_per_ohm_m_s": {"300 K": [0.028, 0.28, 2.7, 26], "600 K": [0.027, 0.27, 2.6, 25], "900 K": [0.025, 0.25, 2.4, 23]}, "fermi_level_below_the_valence_band_top_eV": {"300 K": [-0.08, -0.02, 0.05, 0.19], "600 K": [-0.25, -0.13, 0.0, 0.17], "900 K": [-0.44, -0.26, -0.08, 0.14]}, "conductivity_mass_in_electron_masses": {"300 K": [1.0, 1.0, 1.0, 1.1], "600 K": [1.1, 1.1, 1.1, 1.1], "900 K": [1.1, 1.1, 1.2, 1.2]}, "seebeck_mass_in_electron_masses": {"300 K": [1.5, 1.5, 2.0, 2.6], "600 K": [2.2, 2.2, 2.3, 2.4], "900 K": [2.2, 2.2, 2.3, 2.2]}, "highest_power_factor_over_relaxation_time_1e10_W_per_m_K2_s": {"300 K": 16, "600 K": 40, "900 K": 58}, "doping_at_that_power_factor_per_cm3": {"300 K": 6e+20, "600 K": 7e+20, "900 K": 9e+20}, "seebeck_coefficient_at_that_power_factor_microvolt_per_K": {"300 K": 100, "600 K": 147, "900 K": 167}, "gap_of_these_bands_eV": 2.04}, "ground_state": {"method": "r²SCAN+rVV10", "program": "dft", "energy_above_hull_meV_per_atom": 34, "magnetic_order": "none"}, "notes_on_the_results": {"notes": ["The bands have a gap of 2.04 eV, against a gap of 2.09 eV without spin–orbit coupling.", "Within 0.3 eV of their top, the valence bands have maxima at R (one valley) and at R (one valley, shared by 2 bands, 0.07 eV lower). Valleys with a barrier of under 15 meV between them count as one."]}, "run_times": {"this_property": ["r²SCAN single point, 2 runs (8 atoms): 7 s (54 k-points) and 8 s (256 k-points) on 4 vCPUs (AMD EPYC).", "r²SCAN single point with band energies, 3 runs (8 atoms, 54 k-points): from 7 s (bands at 6 k-points) to 11 s (bands at 4 k-points) on 4 vCPUs, summing to 26 s.", "r²SCAN+SOC single point with band energies, 2 runs (8 atoms, 54 k-points): 8 s (bands at 19 k-points) and 25 s (bands at 77 k-points) on 16 vCPUs (Intel Xeon).", "r²SCAN+SOC single point with band energies (8 atoms, 54 k-points, bands at 2 k-points): 16 s on 4 vCPUs (Intel Xeon).", "BoltzTraP2, band interpolation and Boltzmann transport (8 atoms, 18 bands, 58 irreducible k-points): 5 s on 4 vCPUs (Intel Xeon).", "BoltzTraP2, band interpolation and search for valleys (8 atoms, 18 bands, 58 irreducible k-points): 2 s on 4 vCPUs (Intel Xeon).", "Together these used 13 vCPU-minutes."]}}